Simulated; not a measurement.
{"formula": "Y2TaIr3", "space_group": "P6_3/mmc", "property": "electric field gradients and quadrupole couplings", "method": {"name": "r²SCAN", "program": "dft", "known_error": "These runs use's own PAW data, which differ from the ground state's."}, "notes": ["The gradients are for atoms at rest. Vzz is the tensor's principal value of largest size. A coupling is the size of eQVzz/h, for the isotope's tabulated quadrupole moment Q (Stone, IAEA, INDC(NDS)-0833, 2021).", "Spin–orbit coupling is left out, which can move the gradients at and beside Ta and Ir. In our tests it moved some heavy elements' by next to nothing, and Bi's in Bi₂Se₃ by over half."], "caution": "Some of these results are doubtful; see the notes after them.", "structure": {"cell": {"a": 5.612, "c": 8.235}, "sites": [["Y", "4f", "1/3", "2/3", 0.0627], ["Ta", "2a", 0, 0, 0], ["Ir", "6h", 0.8274, 0.6548, 0.25]], "relaxed_in": "r²SCAN", "starting_structure": "a guess, made by putting other elements into another crystal's structure, and relaxing or resizing it with learned potentials"}, "values": {"sites": {"Y": {"Vzz_1e21_V_per_m2": 3.29, "asymmetry": 0.0}, "Ta": {"Vzz_1e21_V_per_m2": -30.9, "asymmetry": 0.0, "isotope": "181Ta", "quadrupole_coupling_size_MHz": 2368, "highest_NQR_line_MHz": 508}, "Ir": {"Vzz_1e21_V_per_m2": 16.0, "asymmetry": 0.67, "Vzz_axis": "along c", "isotope": "191Ir", "quadrupole_coupling_size_MHz": 315, "highest_NQR_line_MHz": 169}}}, "ground_state": {"method": "r²SCAN", "program": "dft", "energy_above_hull_meV_per_atom": 0, "magnetic_order": "none"}, "notes_on_the_results": {"notes": ["By Löwdin's projections in the DFT code, Ir's d orbitals hold 7.97 electrons, and dxy + dx²−y² − (dxz + dyz)/2 − dz² is −0.05, with z along the axis of Vzz. These counts move charge from anions to cations, so they compare only between sites with like neighbours, and to about 0.03 electron. A positive imbalance makes Vzz more positive, but uneven p orbitals, which aren't counted, often outweigh it.", "The gradient at Ir is less sure than the known error says.", "At Y and Ta, a coarser mesh of k-points may change the gradient by up to a quarter, or by 0.04 × 10²¹ V/m² where it is small."]}, "run_times": {"this_property": ["r²SCAN single point with electric field gradients (12 atoms, 1,152 k-points): 2.0 min on 4 vCPUs (Intel Xeon).", "r²SCAN single point with electric field gradients on a coarser k-mesh as a check (12 atoms, 486 k-points): 2.4 min on 4 vCPUs (Intel Xeon).", "r²SCAN single point (12 atoms, 486 k-points): 32 s on 4 vCPUs (AMD EPYC).", "Together these used 20 vCPU-minutes."]}}